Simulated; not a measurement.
{"formula": "Sc5SbTe5", "space_group": "C2/m", "property": "surface energy and work function", "of": {"face": "(0 0 1)", "termination": "half a plane of Te, with ScTe at 1.30 Å beneath it as cut"}, "method": {"name": "r²SCAN+rVV10 on a slab", "program": "dft", "known_error": "In our r²SCAN tests, work functions were 0.2 eV too low on average and up to 0.7 (37 faces of 16 crystals), and five elements' mean surface energies within 21% of measurement; compounds' are untested."}, "notes": ["The surface stress is rough: in our test on one face of a metal, it went from 0.8 to 1.9 N/m with the mesh and the thickness.", "The cut leaves half of one plane on each side, and a face that ends in a whole plane can have very different values.", "The cut breaks 10.5 Sc–Te (2.87 to 2.94 Å) bonds per nm², for the two new faces together.", "The slab is bare and stoichiometric. A learned potential (PET-OMat) chose its cut and starting positions, from which r²SCAN+rVV10 relaxed it. A reconstruction may have been missed, and no other thickness was tried.", "The values leave out spin–orbit coupling."], "structure": {"cell": {"a": 13.011, "b": 5.853, "c": 8.223, "beta": 108.33}, "sites": [["Sc", "2a", 0, 0, 0], ["Sc", "4i", 0.3366, 0, 0.1689], ["Sc", "4i", 0.3376, 0, 0.6685], ["Sb", "2b", 0, 0.5, 0], ["Te", "2d", 0, 0.5, 0.5], ["Te", "4i", 0.1654, 0, 0.3364], ["Te", "4i", 0.1667, 0, 0.8306]], "relaxed_in": "r²SCAN+rVV10", "starting_structure": "a calculated one from the Alexandria database", "slab": {"atoms": 44, "thickness_A": 15.6, "surface_cell": {"a": 7.13, "b": 10.93, "gamma": 102.3}}}, "values": {"surface_energy_J_per_m2": 0.71, "work_function_eV": 4.21, "tensile_surface_stress_averaged_over_directions_N_per_m": 0.5, "outer_atoms_move_out_from_slab_middle_A": {"Te": 0.06}}, "ground_state": {"method": "r²SCAN+rVV10", "program": "dft", "energy_above_hull_meV_per_atom": 25, "magnetic_order": "none"}, "notes_on_the_results": {"notes": ["Another cut of this face gives 0.75 J/m², as the mean of its two sides."]}, "run_times": {"this_property": ["The learned potential PET-OMat, first guess at the structure, which DFT may not use (11 atoms): 12 s on 4 vCPUs (AMD EPYC).", "The learned potential PET-OMat, screening and relaxations of candidate slabs, 3 runs (at most 112 atoms): from 36 s (1 face) to 2.4 min (15 faces) on 16 vCPUs, summing to 4.1 min.", "r²SCAN+rVV10 relaxation in a fixed cell, 4 runs (cell with vacuum): from 50 s (22 atoms, 49 k-points, 5 steps) to 92 s (44 atoms, 24 k-points, 4 steps) on 16 vCPUs (AMD EPYC), summing to 4.4 min.", "r²SCAN+rVV10 single point, 4 runs (cell with vacuum): from 43 s (22 atoms, 100 k-points) to 89 s (44 atoms, 40 k-points) on 16 vCPUs (AMD EPYC), summing to 3.9 min.", "r²SCAN+rVV10 single point, 3 runs: from 94 s (11 atoms, 805 k-points) to 1.7 min (22 atoms, 360 k-points) on 16 vCPUs (AMD EPYC), summing to 4.8 min.", "r²SCAN+rVV10 single point (11 atoms, 720 k-points): 1.9 min on 4 vCPUs (AMD EPYC 9R45).", "Together these used 4.7 vCPU-hours.", "These runs were for 4 cuts of its faces together."]}}